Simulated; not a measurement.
{"formula": "SmCuSn", "space_group": "P6_3mc", "property": "Seebeck coefficient against doping and temperature", "of": {"carriers": "electrons"}, "method": {"name": "Boltzmann equation at a constant relaxation time, on r²SCAN's bands with spin–orbit coupling", "program": "VASP 6.6.1 and BoltzTraP2 26.3.1", "known_error": "In our tests on six undoped semimetals at 300 K, it had the wrong sign in four, and missed the measured coefficients by 9 to 177 μV/K. In later tests with our DFT code on ScAs and WSi₂, whose bands overlap by over 1 eV, it had the right signs, and missed their small coefficients by up to 7 μV/K. Our only test on a doped crystal whose bands overlap by over 0.1 eV in r²SCAN was Cu₃SbSe₄, which is really a semiconductor, and there it missed measured coefficients by up to 340 μV/K."}, "notes": ["The bands are VASP's, with its own PAW files, since our DFT code can't give spin–orbit coupling with the PAW files that we made to hold 4f in the core. So their gap without the coupling can differ from the ground state's.", "Each mass is that of one parabolic band with as many electrons and the same conductivity or Seebeck coefficient. Those are of the electrons alone, and count the undoped crystal's own among them.", "The values without an axis are for grains of all orientations side by side.", "While one sign of carrier conducts, the coefficient depends on how the relaxation time changes with energy, and not on its length. The second set of values has scattering in proportion to the density of states, which in doped crystals missed measurements by more, nearly always falling short, and sometimes had the wrong sign. Among undoped semimetals it had the measured sign in CoSi, NbP, NbAs, TaAs and ScAs, but on r²SCAN's bands not in Fe₂VAl.", "Doping only moves the Fermi level in the static crystal's bands, which is crude at 10²¹ per cm³. Phonon drag and polarons are left out, and whether the crystal can be so doped or so heated isn't calculated.", "The remaining notes are on the crystal's structure and ground state.", "Sm is calculated as trivalent, with its 4f electrons held in the core, so their moment and levels are left out. Its PAW file is pslibrary's, regenerated with an added f projector that was set by agreement with VASP.", "The ground state's values with spin–orbit coupling are our DFT code's without it, plus the changes that VASP finds in r²SCAN, since our DFT code can't add it with our PAW files that hold 4f electrons in the core."], "caution": "Some of these results are doubtful; see the notes after them.", "structure": {"cell": {"a": 4.553, "c": 7.491}, "sites": [["Sm", "2a", 0, 0, 0], ["Cu", "2b", "1/3", "2/3", 0.1835], ["Sn", "2b", "1/3", "2/3", 0.7686]], "relaxed_in": "r²SCAN", "starting_structure": "a calculated one from the Materials Project"}, "values": {"net_doping_per_cm3": [1e+18, 1e+19, 1e+20, 1e+21], "seebeck_coefficient_microvolt_per_K": {"300 K": [-18, -18, -18, -19], "600 K": [-28, -29, -31, -35], "900 K": [-33, -33, -36, -45]}, "seebeck_coefficient_with_scattering_by_density_of_states_microvolt_per_K": {"300 K": [27, 27, 24, 17], "600 K": [56, 56, 55, 34], "900 K": [50, 50, 53, 50]}, "seebeck_coefficient_by_axis_microvolt_per_K": {"a": {"300 K": [-16, -17, -17, -15], "600 K": [-26, -26, -27, -28], "900 K": [-30, -30, -32, -36]}, "c": {"300 K": [-25, -25, -27, -38], "600 K": [-43, -44, -49, -66], "900 K": [-48, -49, -56, -82]}}, "conductivity_over_relaxation_time_1e18_per_ohm_m_s": {"300 K": [66, 66, 68, 91], "600 K": [66, 66, 68, 89], "900 K": [67, 67, 69, 88]}, "conductivity_over_relaxation_time_by_axis_1e18_per_ohm_m_s": {"a": {"300 K": [84, 85, 88, 110], "600 K": [84, 84, 87, 110], "900 K": [85, 85, 87, 110]}, "c": {"300 K": [28, 28, 30, 48], "600 K": [29, 30, 31, 49], "900 K": [32, 33, 34, 50]}}, "undoped_seebeck_coefficient_microvolt_per_K": {"300 K": -18, "600 K": -28, "900 K": -33}, "undoped_seebeck_coefficient_with_scattering_by_density_of_states_microvolt_per_K": {"300 K": 27, "600 K": 56, "900 K": 49}, "undoped_seebeck_coefficient_by_axis_microvolt_per_K": {"a": {"300 K": -16, "600 K": -26, "900 K": -30}, "c": {"300 K": -25, "600 K": -43, "900 K": -48}}, "undoped_conductivity_over_relaxation_time_1e18_per_ohm_m_s": {"300 K": 66, "600 K": 66, "900 K": 67}, "undoped_conductivity_over_relaxation_time_by_axis_1e18_per_ohm_m_s": {"a": {"300 K": 84, "600 K": 84, "900 K": 85}, "c": {"300 K": 28, "600 K": 29, "900 K": 32}}, "undoped_carriers_of_each_sign_per_cm3": {"300 K": 3.4e+20, "600 K": 3.7e+20, "900 K": 4.3e+20}, "fermi_level_above_the_conduction_band_bottom_eV": {"300 K": [0.11, 0.11, 0.13, 0.24], "600 K": [0.09, 0.1, 0.11, 0.22], "900 K": [0.07, 0.07, 0.09, 0.21]}, "conductivity_mass_in_electron_masses": {"300 K": [0.41, 0.42, 0.43, 0.58], "600 K": [0.48, 0.48, 0.49, 0.62], "900 K": [0.55, 0.55, 0.56, 0.67]}, "seebeck_mass_in_electron_masses": {"300 K": [1.3, 1.3, 1.3, 1.5], "600 K": [1.4, 1.4, 1.4, 1.5], "900 K": [1.5, 1.5, 1.5, 1.5]}, "highest_power_factor_over_relaxation_time_1e10_W_per_m_K2_s": {"300 K": 3.4, "600 K": 11, "900 K": 18}, "doping_at_that_power_factor_per_cm3": {"300 K": 1e+21, "600 K": 1e+21, "900 K": 1e+21}, "seebeck_coefficient_at_that_power_factor_microvolt_per_K": {"300 K": -19, "600 K": -35, "900 K": -45}, "overlap_of_these_bands_eV": 0.74}, "ground_state": {"method": "r²SCAN", "program": "our DFT code", "energy_above_hull_meV_per_atom": 12, "magnetic_order_without_4f_moments": "none"}, "notes_on_the_results": {"notes": ["The undoped crystal's own electrons and holes change the coefficient by 10 μV/K or more up to 10²¹ per cm³ at 300 K, up to 10²¹ at 600 K and up to 10²¹ at 900 K, and the second set's often at heavier doping and lower temperature too. Those values hang on the overlap, and on giving electrons and holes the same relaxation time. r²SCAN can close a real gap. In our DFT code and without spin–orbit coupling, HSE06 gives these bands no gap.", "The bands have an overlap of 0.74 eV, against an overlap of 0.74 eV without spin–orbit coupling. A narrow gap or an overlap can change much with the method, and these results with it. The 4f electrons of Sm are held in the core. That leaves out their moments, which would scatter the carriers, and their levels, which may lie in the gap and trap them.", "Within 0.3 eV of their bottom, the conduction bands have minima at M (3 valleys). Valleys with a barrier of under 15 meV between them count as one.", "BoltzTraP2 interpolated the bands from 665 k-points that symmetry leaves distinct, and misses further points in and around the overlap by about 2 meV.", "If the real crystal has a gap, even HSE06 may leave it too narrow or closed, since the structure was relaxed without one, which can move the bonds that set it.", "The undoped values hang on the overlap, and the coefficient above all on the assumption that electrons and holes have the same relaxation time. At 300, 600 and 900 K the two sets disagree even in its sign, so the bands alone don't settle it.", "The highest power factor is sought among the dopings of 10¹⁷ to 10²¹ per cm³ that give the coefficient the carriers' own sign, and leave the Fermi level within 0.5 eV of the overlap. At 300, 600 and 900 K it is still rising at one of those limits. At 300, 600 and 900 K its coefficient is under 100 μV/K in size, so the carriers' own conduction of heat would leave a poor thermoelectric.", "The remaining notes are on the crystal's structure and ground state.", "The crystal lies 12 meV per atom above another structure of this formula, one built by analogy with a form of SmAuSn, in space group F-43m."]}, "run_times": {"this_property": ["VASP, r²SCAN single point, 2 runs (6 atoms): 49 s (48 k-points, light settings) and 2.6 min (486 k-points) on 4 vCPUs (AMD EPYC).", "VASP, r²SCAN single point with band energies (6 atoms, 486 k-points, bands at 90 k-points): 3.5 min on 16 vCPUs (AMD EPYC).", "VASP, r²SCAN+SOC single point with band energies, 4 runs (6 atoms, 486 k-points): from 22 min (bands at 30 k-points) to 47 min (bands at 243 k-points) on 16 vCPUs (AMD EPYC), summing to 2.4 h.", "BoltzTraP2, band interpolation and Boltzmann transport (6 atoms, 22 bands, 665 irreducible k-points): 50 s on 4 vCPUs (Intel Xeon).", "BoltzTraP2, band interpolation and search for valleys (6 atoms, 22 bands, 665 irreducible k-points): 37 s on 4 vCPUs (Intel Xeon).", "Together these used 40 vCPU-hours."]}}